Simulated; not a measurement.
{"formula": "Na3Sn4Cl12", "space_group": "Im-3", "property": "Bader charges", "method": {"name": "r²SCAN+rVV10, with Bader's analysis of the density", "program": "our DFT code", "known_error": "In our tests on over 100 crystals, our DFT code's and VASP's mean charges of an element differed by 0.01 e in the median, and by about 0.3 e at most, in perchlorates, where our DFT code's match a calculation with all the electrons."}, "notes": ["A Bader charge is not an oxidation state: in a salt it's usually smaller, and in an alloy it also counts how the atoms share the space.", "Our own script averages the atoms' charges, and gives any maximum of the density on a bond between two like atoms of a non-metal or metalloid to those atoms.", "Electrons between the atoms, as in an electride, count as an atom's unless the density has a maximum there.", "The values leave out spin–orbit coupling."], "caution": "The crystal's structure or ground state is in some doubt; see the notes after the results.", "structure": {"cell": {"a": 10.366}, "sites": [["Na", "6b", 0, 0.5, 0.5], ["Sn", "8c", 0.25, 0.25, 0.25], ["Cl", "24g", 0, 0.1875, 0.3124]], "relaxed_in": "r²SCAN+rVV10", "starting_structure": "a calculated one from the Alexandria database"}, "values": {"mean_charges_e": {"Na": 0.9, "Sn": 1.44, "Cl": -0.71}, "mean_basin_volumes_Å3": {"Na": 10.8, "Sn": 20.3, "Cl": 34.5}}, "ground_state": {"method": "r²SCAN+rVV10", "program": "our DFT code", "energy_above_hull_meV_per_atom": 105, "magnetic_order": "none"}, "notes_on_the_results": {"notes": ["The basins leave out 5% of the cell, where the density is under 0.001 electrons per bohr³.", "The remaining notes are on the crystal's structure and ground state.", "In our runs, under 1% of the halogen-rich crystals that began from a measured structure were metals without moments. So the real crystal may distort, split its valences or take moments, and have a gap, though HSE06 seldom opened one in such a metal's own structure."]}, "run_times": {"this_property": ["Our DFT code, r²SCAN+rVV10 single point with Bader charges (19 atoms, 6×6×6 k-mesh): 34 s on 16 vCPUs (Intel Xeon)."]}}